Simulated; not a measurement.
{"formula": "Li4NiOsO6", "space_group": "C2", "property": "band gap", "method": {"name": "HSE06, without phonons or spin–orbit coupling", "program": "dft", "known_error": "In our tests on 44 magnetic insulators of 3d metals, HSE06 missed the measured gap, mostly an edge of absorption, by 0.7 eV on average, and was usually too wide."}, "notes": ["Whether the gap is direct is judged in the zone of the magnetic cell, which is twice as large as the crystal's primitive cell and folds its bands.", "HSE06 with spin–orbit coupling isn't set up here for magnets.", "Spin–orbit coupling, which is left out, may change this gap.", "An atomic sphere holds only a third to three quarters of a 4d or 5d ion's spin.", "The remaining notes are on the crystal's structure and ground state.", "The magnetic orders were compared without spin–orbit coupling, which is strong on Os, and can change which is lowest.", "r²SCAN+U can choose the wrong magnetic order, or give one to a crystal that really has none."], "caution": "Some of these results are doubtful; see the notes after them.", "structure": {"cell": {"a": 5.071, "b": 8.829, "c": 5.033, "beta": 109.72}, "sites": [["Li", "2a", 0, 0, 0], ["Li", "2a", 0, 0.3175, 0], ["Li", "2a", 0, 0.6764, 0], ["Li", "2b", 0, 0.1672, 0.5], ["Ni", "2b", 0, 0.8291, 0.5], ["Os", "2b", 0, 0.497, 0.5], ["O", "4c", 0.2296, 0.6562, 0.7354], ["O", "4c", 0.2348, 0.4936, 0.2751], ["O", "4c", 0.2393, 0.3422, 0.7384]], "relaxed_in": "r²SCAN+U (U = 2.4 eV on Ni)", "starting_structure": "a calculated one from the Open Quantum Materials Database"}, "values": {"band_gap_eV": 0.64, "gap_type": "direct", "least_direct_gap_eV": 0.64, "band_gap_with_spin_orbit_eV": null, "sizes_of_the_largest_moments_within_atomic_spheres_μB": {"Ni": 1.67, "Os": 0.93, "O": 0.15}}, "ground_state": {"method": "r²SCAN+U", "program": "dft", "energy_above_hull_meV_per_atom": 4, "band_gap_eV": 0.05, "band_gap_with_spin_orbit_eV": 0.0, "magnetic_order": "antiferromagnetic"}, "notes_on_the_results": {"notes": ["HSE06 can hold up moments and open a false gap in a compound of a 4d or 5d metal that is really a metal, as many ruthenates and molybdates are."]}, "run_times": {"this_property": ["HSE06 single point with band energies, 3 runs (24 atoms, 32 k-points, spin-polarised): from 50 s (bands at 6 k-points) to 64 s (bands at 5 k-points) on 16 vCPUs (AMD EPYC), summing to 2.8 min.", "PBEsol+U single point, 6 runs (24 atoms, 12 k-points, spin-polarised): 15 to 19 s each on 4 vCPUs, summing to 1.8 min.", "PBEsol+U search for the lowest filling of the orbitals (24 atoms, 12 k-points, spin-polarised, light settings): 82 s on 4 vCPUs (Intel Xeon).", "Together these used 57 vCPU-minutes."]}}